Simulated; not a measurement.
{"property": "capture of carriers at a defect's level", "host": "β-Ga₂O₃", "formula": "Ga2O3", "space_group": "C2/m", "defect": "F on a site of O next to a vacancy of O", "symbol": "F_O–v_O", "level": "(+3/+2)", "lies_on": "site 1 of O's 3 kinds (3 Ga at a mean 1.91 Å in the crystal) and site 1 of O's 3 kinds (3 Ga at a mean 1.91 Å in the crystal)", "series": ["Capture at the levels of F_O–v_O in β-Ga₂O₃", "Capture at the (+3/+2) level of F_O in β-Ga₂O₃, alone and with a neighbouring defect", "Capture at the (+3/+2) level of v_O in β-Ga₂O₃, alone and with a neighbouring defect"], "method": "Every value is calculated by DFT, and not measured, in our plane-wave PAW DFT code. Each is under its method's name: the screened hybrid HSE06; DD-r²SCAN, which is r²SCAN with a share of 1/ε∞ = 0.265 of unscreened exact exchange; the middle-range hybrid HISS; or plain r²SCAN, whose gap is too narrow. The cell has 170 sites, on r²SCAN's lattice, with one mean-value k-point and smooth cutoffs centred on 510 eV (HSE06 and HISS) and 570 eV (DD-r²SCAN and r²SCAN). Each charge's start came from a search of many sites, shapes and spins in r²SCAN and HSE06, on an earlier build. HSE06 relaxed those starts. To find two states that a downhill path joins, one charge's structure is then given the other charge and relaxed. Each method relaxed both states at those spins, and followed each along the line through the minima, with closed shells kept unpolarised. Lower electronic states were searched for at both minima's structures, and not at the other points. The points take a looser SCF tolerance than the default, which moved a test's energy by under 0.2 meV. Where the carrier leaves its orbital on the defect, the difference of the two curves is extended as a straight line. Levels have Kumagai and Oba's correction (Phys. Rev. B 89, 195205), and count from that method's own band edges. The ions beyond the cell are added, as a second vibration that a point charge displaces, to the relaxation energies, Huang–Rhys factors, light, barriers and cross-sections. Cross-sections follow Alkauskas, Yan and Van de Walle (Phys. Rev. B 90, 075202), on each method's anharmonic curves. All take HSE06's electron–phonon coupling with the bands within 26 meV of the edge, uncorrected for the cell's charge, and a point charge's Sommerfeld factor at HSE06's harmonic mean mass. That analysis is by our own code. There is no spin–orbit coupling, dispersion term, vibrational entropy or narrowing of the gap by vibrations.", "lab_check": {"result": "This kind missed most of the marks that were set before it was compared with measurements. Only its levels passed. The figures are HSE06's, mostly for Si, Ge and GaN, and no gate oxide or silicon nitride was checked.", "levels": "Passed in HSE06 and DD-r²SCAN, and missed in the other two. 55 of 57 were found, and missed by 0.13 eV on average (10% of the gap), and by up to 0.67. DD-r²SCAN's missed by 0.13, HISS's by 0.18 and r²SCAN's by 0.28. Differences within a host missed by 0.14 eV, which is 90% of their mean size, though those over 0.2 eV had the right sign in 93% of pairs. The only three in oxides (Ga₂O₃ and ZnO) were all about 0.4 eV too shallow (34 to 71% of their depth). HSE06's gaps of GaN and AlN are 8% too narrow, and the other hybrids' 5 to 16% too wide. Oxides' gaps may be further off.", "relaxation_energies": "Missed. 20 were too large by 0.17 eV on average (53% of the measured mean), as an offset and not a factor, and the other hybrids' were larger still. In GaN about 0.07 eV of that comes from how the measured ones are defined. Changes within a host were good to 28%, and those over 0.1 eV had the right sign in 96% of pairs. Ten phonon energies were 37% too low, largely as they leave out the ions beyond the cell.", "light": "Missed. All 16 energies were too low, by 0.45 eV on average (17%; DD-r²SCAN's missed by 12% and HISS's by 11%) and by up to 1.3 in ZnO, though changes over 0.2 eV within a host all had the right sign. Ten widths in GaN were within 11% on average, but their order was unreliable.", "cross_sections": "Missed badly. 30 of 44 got a value. The 16 that release under three times their relaxation energy were off by a median factor of 10, and by up to 10⁵. The other 14 were off by a median factor of about 6,000, and by up to 10¹⁰ or more, nearly all too low, as were all 7 at attractive centres.", "barriers": "Missed. The cross-sections' own had a value for only 11, which missed by 0.02 eV on average, or as much as their size. Of the 16 classical barriers on the curves, 8 were under 0.1 eV, and the rest were 0.12 to 2.3 eV. So a high barrier or a small cross-section here doesn't show that the real capture is slow."}, "known_error": "A random sample, of 69 levels of 25 defects, was repeated in HSE06 in a cell about twice as large, at one k-point. In gaps over 2 eV the levels moved by 0.3% of the gap on average, the relaxation energies by 1.5% of their mean and the barriers by 5% of theirs. In narrower gaps those were 1.3%, 7% and 27%, the last mostly in a few cases. Cross-sections typically moved under twofold, but at worst by over 10⁵ (in Ge). By the later, fuller set of those repeats, about one in nine distances between the minima, and one in seven Huang–Rhys factors, moved by 10% or more. Searching 26 crossings in all coordinates changed their barriers by about 20% of their mean, and lowered 5 by over 0.1 eV. In a small cell, VASP's HSE06 repeated 172 sums of the two relaxation energies to 0.3% of their mean in the wider gaps, and to 0.5% in the narrower. In one more it ended in another electronic state, and was 55% higher. A barrier that rests on an extended curve is rough. Searching 61 defects again, with three times the random moves, found a lower state at 7 of their 183 stable charges (4%).", "definitions": "Q is the mass-weighted distance along the straight line from the higher charge's minimum (x = 0) to the lower's (x = 1). A charge's relaxation energy is its energy at the other's structure above its own minimum. Its phonon energy is from the cell's curvature along Q about that minimum, and its Huang–Rhys factor counts the phonons in its relaxation. A barrier on the curves is the least classical energy at which the two states meet, with the carrier at its band's edge. Tunnelling or a crossing off the line can make a real activation energy far lower, and a repulsive centre's field adds to it. Marcus's is (released − λ)²/4λ, for the mean relaxation energy λ, where the two are within twofold. A capture is inverted if it releases more than the final charge's relaxation energy. Light's energies are vertical ones, between the level and that band's edge. They're given where they lie in the gap and both charges keep the carrier on the defect, and don't show that it glows. A width is at half height, for a Gaussian. It takes one vibration along the line for all those in the cell, and so is narrower than they would give wherever soft and stiff ones both take part. A cross-section is for direct capture by many phonons alone, into one final structure, and is the coefficient over √(3kT/m), with the density-of-states mass. It leaves out capture through excited or hydrogen-like states, other vibrations, Auger capture and light, so a real one can be far larger. The carrier is taken to be in its band, though many oxides trap holes by themselves. A host's atom between the sites, with an empty site beside it, has sometimes just swung aside by about 1 Å, with its bonds whole. A small v is a vacancy.", "notes_with_values_in_HSE06_unless_they_name_another_method": ["In this host HSE06 traps a hole with no defect, about 0.24 eV from its band's edge. So a defect binds one only by as much as its level is deeper than that.", "Some of these results are doubtful; see the notes after them."], "band_gap_eV": {"HSE06": 4.21, "DD-r²SCAN": 5.54, "HISS": 5.39, "r²SCAN": 3.02}, "level_above_valence_band_eV": {"HSE06": 2.89, "DD-r²SCAN": 3.57, "HISS": 3.61, "r²SCAN": 1.91}, "distance_between_the_minima_u½Å": {"HSE06": 9.01, "DD-r²SCAN": 8.56, "HISS": 7.94, "r²SCAN": 9.23}, "longest_move_of_an_atom_Å": {"HSE06": 1.01, "DD-r²SCAN": 0.96, "HISS": 0.89, "r²SCAN": 1.04}, "part_of_each_relaxation_energy_from_ions_beyond_the_cell_eV": 0.3, "states": [{"charge": 3, "net_spin_μB": 0, "structure_in_HSE06": "One F lies on a 3-fold site of O, with 3 Ga at 1.92 to 2.24 Å. A 3-fold site of O is empty, 2.99 Å from the F. Of the host's other atoms, these have drawn together: Ga–Ga from 3.61 to 2.77 Å.", "relaxation_energy_eV": {"HSE06": 1.87, "DD-r²SCAN": 1.96, "HISS": 1.99, "r²SCAN": 1.73}, "phonon_energy_meV": {"HSE06": 17, "DD-r²SCAN": 16, "HISS": 16, "r²SCAN": 17}, "Huang_Rhys_factor": {"HSE06": 98.0, "DD-r²SCAN": 110.0, "HISS": 110.0, "r²SCAN": 89.0}}, {"charge": 2, "net_spin_μB": 1, "structure_in_HSE06": "One F lies on a 3-fold site of O, with 3 Ga at 1.91 to 2.22 Å. A 3-fold site of O is empty, 3.03 Å from the F.", "relaxation_is_a_rough_one_from_an_extended_curve_in": "HSE06, DD-r²SCAN, HISS and r²SCAN", "relaxation_energy_eV": {"HSE06": 2.27, "DD-r²SCAN": 2.2, "HISS": 2.07, "r²SCAN": 2.11}, "phonon_energy_meV": {"HSE06": 23, "DD-r²SCAN": 24, "HISS": 24, "r²SCAN": 22}, "Huang_Rhys_factor": {"HSE06": 91.0, "DD-r²SCAN": 85.0, "HISS": 78.0, "r²SCAN": 85.0}}], "electron_capture": {"reaction": "F_O–v_O(+3) + e⁻ → F_O–v_O(+2)", "centre": "attractive", "energy_released_eV": {"HSE06": 1.32, "DD-r²SCAN": 1.97, "HISS": 1.78, "r²SCAN": 1.11}, "barrier_rests_on_an_extended_curve_in": "HSE06, DD-r²SCAN, HISS and r²SCAN", "barrier_on_the_curves_eV": {"DD-r²SCAN": 0.01, "HISS": 0.02}, "Marcus's_barrier_eV": {"HSE06": 0.07, "DD-r²SCAN": 0.0, "HISS": 0.01, "r²SCAN": 0.08}, "absorbed_light_that_frees_the_carrier_eV": {"HSE06": 3.19, "DD-r²SCAN": 3.93, "HISS": 3.77, "r²SCAN": 2.85}, "doubts_on_the_cross_section": "A value over 1.6e-13 cm² passes what s-wave scattering allows at 300 K, so it only shows that the capture is very fast.", "direct_multiphonon_cross_section_at_300_K_cm²": {"HSE06": 1.4e-13, "DD-r²SCAN": 2e-11, "HISS": 1.4e-11, "r²SCAN": 4.3e-14}, "its_range_among_the_hybrids_in_decades": 2.2, "in_HSE06": {"coupling_eV_per_u½Å": 0.13, "coupling_taken_at": "F_O–v_O(+2)", "Sommerfeld_factor_at_300_K": 23.0, "coefficient_at_300_K_cm³_per_s": 3.2e-06, "cross_section_cm²": {"150 K": 8.2e-15, "450 K": 3.6e-13}, "its_activation_energy_near_300_K_eV": 0.08}}, "hole_capture": {"reaction": "F_O–v_O(+2) + h⁺ → F_O–v_O(+3)", "centre": "repulsive", "energy_released_eV": {"HSE06": 2.89, "DD-r²SCAN": 3.57, "HISS": 3.61, "r²SCAN": 1.91}, "barrier_on_the_curves_eV": {"r²SCAN": 0.01}, "Marcus's_barrier_eV": {"HSE06": 0.08, "DD-r²SCAN": 0.27, "HISS": 0.31, "r²SCAN": 0.0}, "emitted_light_eV": {"HSE06": 1.02, "DD-r²SCAN": 1.61, "HISS": 1.62, "r²SCAN": 0.18}, "its_width_at_0_K_eV": {"HSE06": 0.49, "DD-r²SCAN": 0.51, "HISS": 0.52}, "doubts_on_the_cross_section": "In HSE06 the curves cross close to the minimum at which the coupling was taken, where a coupling that is linear in the move vanishes, so the cross-section may be off tenfold or more, mostly by being too small. A point charge overstates the repulsion of so heavy or weakly screened a carrier.", "direct_multiphonon_cross_section_at_300_K_cm²": {"HSE06": "under 1e-24", "DD-r²SCAN": "under 1e-24", "HISS": "under 1e-24"}, "in_HSE06": {"coupling_eV_per_u½Å": 0.008, "coupling_taken_at": "F_O–v_O(+2)", "Sommerfeld_factor_at_300_K": 2.8e-09}}, "agreement_between_methods": {"the_level_lies": {"in the gap's upper half": "HSE06, DD-r²SCAN, HISS and r²SCAN"}, "the_lower_barrier_on_the_curves_is": {"the electron's": "HSE06, DD-r²SCAN and HISS", "the hole's": "r²SCAN"}, "the_electron's_capture_is": {"not inverted": "HSE06, DD-r²SCAN, HISS and r²SCAN"}, "the_hole's_capture_is": {"inverted": "HSE06, DD-r²SCAN, HISS and r²SCAN"}, "range_of_λ_among_the_hybrids_as_percent_of_its_mean": 2}, "atoms_in_HSE06": {"orbital_that_takes_the_carrier": "By Löwdin's projections at x = 0.56 and one k-point, which can make like atoms differ, it has 25% on Ga6 (mostly p), 10% on Ga4 (mostly p) and 10% on Ga3 (mostly p), and 11% on the half of the atoms that is furthest from the defect.", "bonds_and_near_distances_that_change_most_Å_from_+3_to_+2": ["Ga6–Ga4 4.452 → 3.500", "Ga6–Ga3 4.419 → 3.496", "O6–Ga11 2.124 → 2.016", "Ga6–O3 1.806 → 1.882", "O7–Ga9 1.992 → 1.921", "Ga3–Ga4 3.404 → 3.334", "O1–Ga8 2.153 → 2.220", "O5–Ga7 1.995 → 1.930", "Ga10–O8 1.770 → 1.831"], "shortest_distances_between_a_vacancy's_neighbours_Å": ["Ga–Ga 3.40 → 3.33 (3.04 in the perfect crystal)", "Ga–Ga 4.42 → 3.50 (3.30 in the perfect crystal)", "Ga–Ga 4.45 → 3.50 (3.30 in the perfect crystal)"], "columns": "atom | place at x = 0, in Å from the defect's middle | move to x = 1, in Å | moments at x = 0 and 1, in μB | Bader charges likewise", "about_those_places": "The cell is periodic, and some of these atoms lie nearer to each other, or to the defect's middle, by their images in the next cell than by these places."}, "curves_in_HSE06": {"columns": "x | Q in u½Å | the cell's energy in eV above its own minimum, of F_O–v_O(+3) | of F_O–v_O(+2). Brackets mark a point that the curve leaves out, as one charge's electrons are changing their state there or before it, and a dash one that wasn't obtained.", "points": ["-0.68 | -6.16 | 2.657 | (3.674)", "-0.54 | -4.90 | 1.449 | (2.471)", "-0.39 | -3.54 | 0.643 | (1.665)", "-0.26 | -2.33 | 0.239 | (1.253)", "0.00 | 0.00 | 0.000 | (0.975)", "0.11 | 1.00 | 0.028 | (0.963)", "0.22 | 2.00 | 0.097 | (0.958)", "0.33 | 3.00 | 0.192 | (0.919)", "0.44 | 4.00 | 0.306 | (0.816)", "0.56 | 5.01 | 0.446 | 0.643", "0.67 | 6.01 | 0.623 | 0.428", "0.78 | 7.01 | 0.857 | 0.217", "0.89 | 8.01 | 1.169 | 0.060", "1.00 | 9.01 | 1.576 | 0.000", "1.17 | 10.57 | 2.420 | 0.168", "1.33 | 11.94 | 3.351 | 0.604", "1.49 | 13.46 | 4.543 | 1.381", "1.69 | 15.19 | (5.997) | 2.551"]}, "host_crystal": {"primitive_cell_Å": ["0.0000 3.0398 0.0000", "-1.3888 0.0000 5.6410", "6.1283 -1.5199 0.0022"], "supercell_matrix": [[-2, -2, -1], [-4, 1, 0], [1, -1, -2]], "nearest_image_Å": 12.6, "means_over_directions_in_r²SCAN": {"optical_permittivity": 3.78, "static_permittivity": 11.0, "mean_longitudinal_optical_phonon_meV": 80}, "masses_of_one_band_and_valley_in_HSE06": {"electron": {"density_of_states": 0.27, "harmonic_mean": 0.27}, "hole": {"density_of_states": 3.7, "harmonic_mean": 3.6}}}, "notes_on_the_results": {"notes_with_values_in_HSE06_unless_they_name_another_method": ["F_O–v_O(+2) is never the lowest charge (a negative U), by at least 0.63 eV: +3 and +1 are equal at 2.26 eV from the valence band's edge, though their lowest states and its own aren't all on one kind of site.", "In the search for starts this pair at +3 and +2 lay above its separated parts at every Fermi level, so there it isn't bound, and would last only while they can't move.", "In HSE06, DD-r²SCAN, HISS and r²SCAN an atom moves by over 0.6 Å, so one straight vibration describes the change only roughly."]}, "run_times": ["HSE06 relaxation and search for lower electronic states in our DFT code, 3 runs (169 atoms): 26 to 32 s each on one H100.", "HSE06 in our DFT code: both charges' relaxations, the points of both curves, and the searches for lower electronic states (169 atoms): 260 s on one H100.", "HSE06 relaxation of the perfect supercell, and band edges in the primitive cell, in our DFT code (170 atoms): 19 s on one H200.", "HSE06 electron–phonon couplings with the band edges in our DFT code (169 atoms): 112 s on one H100.", "DD-r²SCAN in our DFT code: both charges' relaxations, the points of both curves, and the searches for lower electronic states (169 atoms): 364 s on one H100.", "DD-r²SCAN relaxation of the perfect supercell, and band edges in the primitive cell, in our DFT code (170 atoms): 23 s on one H200.", "HISS in our DFT code: both charges' relaxations, the points of both curves, and the searches for lower electronic states (169 atoms): 271 s on one H100.", "HISS relaxation of the perfect supercell, and band edges in the primitive cell, in our DFT code (170 atoms): 51 s on one H200.", "r²SCAN in our DFT code: both charges' relaxations, the points of both curves, and the searches for lower electronic states (169 atoms): 1,065 s on 32 vCPUs (Intel Xeon 6975P-C).", "r²SCAN relaxation of the perfect supercell, and band edges in the primitive cell, in our DFT code (170 atoms): 30 s on 32 vCPUs (AMD EPYC)."]}